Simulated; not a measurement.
{"formula": "Sr2PdAlO6", "space_group": "R-3m", "property": "magnetic ordering temperature, exchange couplings and magnons", "method": {"name": "r²SCAN linear response, with a classical Monte Carlo", "program": "The DFT code and UppASD 6.0.2", "known_error": "Our tests had too few crystals with such spins to give its error, but a weak ferromagnet's temperature can be over ten times too high."}, "notes": ["These values belong to the calculated collinear order, which may well not be the real one, and another order would have others.", "The spins are turned slightly, with all the electrons free to relax, and the energy is mapped on E = −Σ J e·e over pairs of unit vectors, so a positive J favours parallel spins.", "The response is on a k-mesh of 392 points, with 212 empty bands and a smearing of 0.1 eV.", "The Curie–Weiss temperature is much rougher than an ordering temperature, and can have the wrong sign where couplings compete.", "An element's sites are numbered as they come in the structure.", "The remaining notes are on the crystal's structure and ground state.", "Without a U, r²SCAN can turn an insulating oxide or halide with moments into a metal.", "r²SCAN can give a metal moments that are too large, or that the real one lacks, and can choose the wrong order."], "caution": "Some of these results are doubtful; see the notes after them.", "structure": {"cell": {"a": 5.512, "c": 27.669}, "sites": [["Sr", "6c", 0, 0, 0.1262], ["Sr", "6c", 0, 0, 0.2847], ["Pd", "6c", 0, 0, 0.4097], ["Al", "3a", 0, 0, 0], ["Al", "3b", 0, 0, 0.5], ["O", "18h", 0.1555, 0.8445, 0.457], ["O", "18h", 0.1599, 0.8401, 0.0387]], "relaxed_in": "r²SCAN", "starting_structure": "a calculated one from the Alexandria database"}, "values": {"curie_temperature_K": null}, "ground_state": {"method": "r²SCAN", "program": "dft", "energy_above_hull_meV_per_atom": 73, "magnetic_order": "ferromagnetic", "kind_of_order_is_decided_in_this_method": false}, "notes_on_the_results": {"notes": ["None of the figures below is given as a value, since its spins lie on molecules or small clusters, whose atoms turn together, and the model takes each atom for a spin of its own.", "An oxide or a halide without a gap is often a false metal, whose couplings can be far from the real crystal's.", "In this calculation it is a metal. Its spins are Pd 0.25 and O2 0.25 μB, with what they induce around them.", "The chief couplings in meV, each with the first atom's number of such neighbours: Pd–O2 +20.3 (3 at 1.96 Å), +3.1 (6 at 4.21 Å); O2–O2 +12.1 (2 at 2.64 Å), +5.2 (2 at 2.64 Å), +1.7 (2 at 2.87 Å), +14.5 (1 at 3.73 Å), +4.9 (2 at 3.89 Å), −2.3 (4 at 4.77 Å), −1.6 (4 at 4.77 Å), +0.10 (8 at 9.96 Å), 0.00 (4 at 9.96 Å). They are chosen by strength, number and nearness, and the strongest left out is Pd–O2 +2.2 (3 at 5.68 Å).", "All of one atom's couplings add up to: Pd +86.9, O2 +75.0 meV. The model fades them out between 7 and 14 Å, and each sum is of the faded ones, though the chief couplings are given whole.", "In the model this order is stable against every small turn, so no spiral, canting or other order lies lower.", "In a classical Monte Carlo (UppASD) it orders at 119 K, against 303 K in mean field. Moments this small change their size as they turn, which the model leaves out, so the temperatures may be wrong by a factor of two or more. The Curie–Weiss temperature is +301 K.", "Magnons, by UppASD's linear spin-wave theory without anisotropy: their band is 981 meV wide, and the stiffness D of ħω = Dq² is 177 meV Å², the geometric mean of three principal values that run from 47 to 340. That is an exchange stiffness A of 0.58 pJ/m. The higher magnons would be broadened by the electrons' spin flips. The model holds these small moments at a fixed size, so its magnons may be far off.", "The remaining notes are on the crystal's structure and ground state.", "The magnetic order is undecided, since the lowest states are too close to rank with confidence.", "The Pd ions lie on a symmetry axis and, by a rough count from the net moment, may have their d level partly filled. Uniform strains that split it led to no clearly lower state, but no run started from a Jahn–Teller distortion that alternates from ion to ion. So r²SCAN could have missed a gap that needs such a distortion, or an order of the orbitals or charges."]}, "run_times": {"this_property": ["r²SCAN single point (20 atoms, 64 k-points, spin-polarised, light settings): 17 s on 4 vCPUs (Intel Xeon).", "r²SCAN single point with exchange couplings (20 atoms, 392 k-points, spin-polarised): 92 min on 16 vCPUs (Intel Xeon).", "UppASD, classical Heisenberg Monte Carlo temperature scan with the model's ground state and spin waves (8 spins and 1,513 couplings per cell, supercells of some thousands of spins): 43 s on 16 vCPUs (AMD EPYC).", "Together these used 25 vCPU-hours."]}}